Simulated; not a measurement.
{"formula": "RbKTl2I4", "space_group": "P2/m", "property": "effective masses", "method": {"name": "r²SCAN+rVV10 without spin–orbit coupling or phonons, as the bare bands' conductivity masses, averaged over each edge's carriers at 300 K", "program": "The DFT code and BoltzTraP2 26.3.1", "known_error": "Without spin–orbit coupling, masses in compounds of Tl, Pb, Bi, Po or At can be far off, and in our tests on two lead chalcogenides were about four times the measured ones or more."}, "notes": ["A carrier's mass is the harmonic mean over directions.", "The distance to the next band is the least at one k-point, among the states within 0.1 eV of the edge.", "Spin–orbit coupling on its heavy atoms can change the masses markedly.", "Coordinates of k are in the reciprocal axes of the conventional cell.", "The remaining notes are on the crystal's structure and ground state.", "Without spin–orbit coupling, the gap in r²SCAN+rVV10 of a halide of Tl or Pb is typically about 10% too narrow.", "With spin–orbit coupling a gap in r²SCAN+rVV10 is usually too narrow, so it needn't be nearer the real one than the gap without."], "values": {"electron_mass_mₑ": 0.45, "electron_masses_by_direction_mₑ": {"along a": 0.34, "along b": 0.34, "normal to the ab plane": 1.2}, "electron_density_of_states_mass_mₑ": 0.49, "effective_density_of_conduction_states_at_300_K_per_cm3": 8.7e+18, "conduction_bottom_at": "zone-boundary point k = (0, 0, 0.5)", "distance_to_the_next_conduction_band_eV": 0.54, "hole_mass_mₑ": 2.2, "hole_masses_by_direction_mₑ": {"at 6° from the normal to the ab plane": 1.5, "along b": 2.8, "at 6° from a": 3.1}, "hole_density_of_states_mass_mₑ": 2.4, "effective_density_of_valence_states_at_300_K_per_cm3": 9.2e+19, "valence_top_at": "zone-boundary point k = (0, 0, 0.5)", "distance_to_the_next_valence_band_eV": 0.1}, "structure": {"cell": {"a": 8.641, "b": 4.984, "c": 8.68, "beta": 109.34}, "sites": [["Rb", "1a", 0, 0, 0], ["K", "1e", 0.5, 0.5, 0], ["Tl", "1f", 0, 0.5, 0.5], ["Tl", "1g", 0.5, 0, 0.5], ["I", "2m", 0.254, 0, 0.7468], ["I", "2n", 0.2575, 0.5, 0.257]], "relaxed_in": "r²SCAN+rVV10", "starting_structure": "a calculated one from the Alexandria database"}, "ground_state": {"method": "r²SCAN+rVV10", "program": "dft", "energy_above_hull_meV_per_atom": 18, "magnetic_order": "none"}, "run_times": {"this_property": ["r²SCAN+rVV10 single point with band energies, 6 runs (8 atoms, 32 k-points): from 12 s (bands at 46 k-points) to 29 s (bands at 320 k-points) on 16 vCPUs (Intel Xeon), summing to 96 s.", "BoltzTraP2, band interpolation and Boltzmann transport (8 atoms, 4 bands, 698 irreducible k-points): 19 s on 4 vCPUs (AMD EPYC).", "Together these used 27 vCPU-minutes."]}}